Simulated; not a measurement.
{"formula": "Na4Zr2Ge3O12", "space_group": "R-3c", "property": "band gap under pressure", "method": {"name": "r²SCAN, from cells of slightly less and more volume with the shape and atoms relaxed, at 0 K", "program": "dft", "known_error": "In our tests of r²SCAN on nine mostly stiff crystals without moments, the gap's dE/d ln V was on average 1.0 eV from the measured one and its dE/dP 7 meV per GPa, though a soft crystal's error per GPa can be many times that."}, "notes": ["The remaining notes are on the crystal's structure and ground state.", "The gap in r²SCAN is typically 20 to 30% too narrow, by our tests."], "values": {"gap_slope_with_pressure_meV_per_GPa": 34.2, "gap_slope_with_log_volume_eV": -3.07, "least_direct_gap_slope_with_log_volume_eV": -3.07, "hydrostatic_bulk_modulus_GPa": 89.8}, "structure": {"cell": {"a": 9.502, "c": 22.302}, "sites": [["Na", "6b", 0, 0, 0], ["Na", "18e", 0.3794, 0, 0.25], ["Zr", "12c", 0, 0, 0.1438], ["Ge", "18e", 0.7044, 0, 0.25], ["O", "36f", 0.0141, 0.1962, 0.6864], ["O", "36f", 0.0182, 0.1784, 0.4192]], "relaxed_in": "r²SCAN", "starting_structure": "a calculated one from the Materials Project"}, "ground_state": {"method": "r²SCAN", "program": "dft", "energy_above_hull_meV_per_atom": 14, "band_gap_eV": 4.52, "magnetic_order": "none"}, "notes_on_the_results": {"notes": ["With 2% less and more volume (steps of 0.02 in ln V), and the shape and atoms relaxed, the pressure changes by +1.88 and −1.72 GPa, which is a bulk modulus of 89.8 GPa. Each 1% of volume changes a by 0.20% and c by 0.60%.", "The r²SCAN gap changes by +59 meV when squeezed and by −64 meV when stretched, so dE/d ln V is −3.07 eV and dE/dP is 34.2 meV per GPa.", "The gap stays direct, so the least direct gap has nearly the same slope.", "The remaining notes are on the crystal's structure and ground state.", "The crystal's relaxation began in space group R-3 with 42 atoms in the primitive cell, and ended within 0.03 Å of the higher symmetry of space group R-3c."]}, "run_times": {"this_property": ["r²SCAN relaxation in a fixed cell, 5 runs (42 atoms, 4×4×4 k-mesh): from 15 s (1 step) to 44 s (3 steps) on 16 vCPUs, summing to 2.7 min.", "r²SCAN single point with band energies, 3 runs (42 atoms, 16 k-points, bands at 30 k-points): 12 to 16 s each on 16 vCPUs (AMD EPYC), summing to 42 s.", "Together these used 54 vCPU-minutes."]}}